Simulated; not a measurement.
{"formula": "TaNi6Zn", "space_group": "P4/mmm", "property": "optical response and colour of a metal", "method": {"name": "r²SCAN", "program": "dft", "known_error": "In our tests on 21 metals, its reflectance near 633 nm missed the measured one by 4 percentage points in the median, but by 19 to 28 in copper, TiN and AuAl₂, and in an earlier test by 38 in VN."}, "notes": ["The spectrum is that of independent particles, without local fields or spin–orbit coupling. The free electrons' damping isn't calculated, but taken as 0.1 eV. The transitions between bands are smeared by 0.1 eV, and their lifetimes, which would smooth peaks and dips, are left out.", "A reflectance is a flat surface's at normal incidence, and the colour is that of its mirror reflection in daylight. They and ε are means over polarisations. The film is free-standing and has that mean ε, and the sunlight is AM1.5G. The sphere is far smaller than the wavelength, and a value for a range is a mean over photon energy.", "These are the figures of the magnetic order that is given, and can change much with that order. The plasma energy and colour can be far off if the moments are false.", "The lowest plasmon is taken as the first energy at which ε₁ rises through zero with an ε₂ under 2, or under 5 if that zero is sharp. The strongest peak of energy loss can lie far higher. Over 8 eV ε₁ often grazes zero, so the plasmon can be many eV wide, and another zero could have counted. Its energy hasn't been tested against measurement."], "caution": "The crystal's structure or ground state is in some doubt; see the notes after the results.", "values": {"unscreened_plasma_energy_of_free_electrons_eV": 2.79, "least_unscreened_plasma_energy_over_polarisations_eV": 2.36, "polarisation_of_plasmon_and_onset": "across c", "lowest_plasmon_eV": 12.74, "interband_onset_eV": null, "reflectance_percent": {"450 nm": 60, "550 nm": 66, "633 nm": 70, "650 nm": 69}, "permittivity_at_633_nm": {"ε1": -13, "ε2": 42}, "interband_ε2": {"0.5 eV": 29, "0.75 eV": 39, "1 eV": 53, "1.25 eV": 52, "1.5 eV": 53, "2 eV": 38, "3 eV": 17, "5 eV": 8.2}, "plasmonic_quality_−ε1/ε2_at_633_nm": 0.31, "colour_CIELAB": {"L*": 85, "a*": 2, "b*": 5, "C*": 6}, "sunlight_absorbed_by_an_opaque_piece_percent": 36, "daylight_through_a_10_nm_film_percent": 15, "width_of_hyperbolic_range_eV": 0.0, "absorption_of_a_small_sphere_in_water_um2_per_um3": {"400 to 700 nm": 11, "700 to 1350 nm": 2.4}, "mean_interband_ε2_from_800_to_2500_nm": 46}, "structure": {"cell": {"a": 3.607, "c": 7.05}, "sites": [["Ta", "1a", 0, 0, 0], ["Ni", "1c", 0.5, 0.5, 0], ["Ni", "1d", 0.5, 0.5, 0.5], ["Ni", "4i", 0, 0.5, 0.2547], ["Zn", "1b", 0, 0, 0.5]], "relaxed_in": "r²SCAN", "starting_structure": "a guess, made by putting other elements into another crystal's structure, and relaxing or resizing it with learned potentials"}, "ground_state": {"method": "r²SCAN", "program": "dft", "energy_above_hull_meV_per_atom": 0, "magnetic_order": "ferromagnetic"}, "notes_on_the_results": {"notes": ["The free electrons' plasma energy is 2.79 eV (3.0 across c and 2.4 along c). The plasmon is given for light polarised across c, where the crystal conducts best. That polarisation's ε₁ first rises through zero at 0.37 eV, but with an ε₂ of 40 that is too damped to count as a plasmon. The lowest zero that is sharp, or has little loss, is the plasmon at 12.74 eV.", "Up to 8 eV, the mean ε₂ of the transitions between bands has a local peak of 53 at 1.1 eV. For light polarised across c, the ε₂ of the transitions between bands is already over 1 at 0.3 eV, the lowest energy that is looked at, so no onset is given. A clear window, in which it stays under 1 just above the plasmon, is looked for only where the plasmon lies under 5 eV.", "At 633 nm, depending on the polarisation, it reflects 69% across c and 72% along c, a contrast of 3 points.", "The absorption of a small sphere of it in water has no strong, clear peak between 0.5 and 5 eV, but rises to 66 μm² per μm³ by 5 eV. The sphere's plasmon needs ε₁ near −3.5 and a small ε₂.", "From 0.3 eV, the lowest energy that is looked at, to 0.37 eV, ε₁ is negative for one polarisation and positive for another, and that is the widest of several such stretches. But to count as hyperbolic it has to be larger in size than ε₂ in both, and no such range is 0.05 eV wide. Within that stretch it comes nearest at 0.33 eV, where ε is −16 + 46i across c and 15 + 35i along c.", "The remaining notes are on the crystal's structure and ground state.", "DFT often gives a metal weak moments that the real one lacks, so this one's may not be real."]}, "run_times": {"this_property": ["r²SCAN single point with independent-particle optics (8 atoms, 968 k-points, 484-point k-mesh for the optics, 135 bands, k·p interpolation between the k-points, spin-polarised): 2.5 min on 4 vCPUs (AMD EPYC)."]}}